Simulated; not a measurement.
{"formula": "CsSbCl6", "space_group": "C2/c", "property": "band gap", "method": {"name": "HSE06, without phonons or spin–orbit coupling, but for the values that name the coupling", "program": "dft", "known_error": "In our tests on 31 oxides and halides of Zn, Cd, Ga, In, Ge, Sn or Sb, HSE06's gap was nearly always narrower than the measured one, by 0.55 eV on average."}, "notes": ["The change that spin–orbit coupling makes to the gap is from HSE06 made self-consistent with it."], "caution": "The crystal's structure or ground state is in some doubt; see the notes after the results.", "values": {"band_gap_eV": 3.42, "gap_type": "direct", "valence_top_at": "Γ", "conduction_bottom_at": "Γ", "least_direct_gap_eV": 3.42, "band_gap_with_spin_orbit_eV": 3.42, "least_direct_gap_with_spin_orbit_eV": 3.42}, "structure": {"cell": {"a": 12.176, "b": 6.334, "c": 12.263, "beta": 101.98}, "sites": [["Cs", "4e", 0, 0.1126, 0.25], ["Sb", "4c", 0.25, 0.25, 0], ["Cl", "8f", 0.0767, 0.3857, 0.8935], ["Cl", "8f", 0.1528, 0.058, 0.5402], ["Cl", "8f", 0.2142, 0.4186, 0.1638]], "relaxed_in": "r²SCAN+rVV10", "starting_structure": "a calculated one from the Materials Project"}, "ground_state": {"method": "r²SCAN+rVV10", "program": "dft", "energy_above_hull_meV_per_atom": 0, "band_gap_eV": 2.51, "band_gap_with_spin_orbit_eV": 2.51, "magnetic_order": "none"}, "notes_on_the_results": {"notes": ["The remaining notes are on the crystal's structure and ground state.", "Learned potentials relaxed some other structures of this formula and put them higher, and DFT didn't calculate them, so one may still be lower."]}, "run_times": {"this_property": ["HSE06 single point with band energies (16 atoms, 24 k-points, bands at 3 k-points): 35 s on 16 vCPUs (Intel Xeon).", "HSE06 single point (16 atoms, 15 k-points): 13 s on 16 vCPUs (Intel Xeon).", "HSE06+SOC single point (16 atoms, 15 k-points): 1.8 min on 16 vCPUs (Intel Xeon).", "Together these used 42 vCPU-minutes."]}}